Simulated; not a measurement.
{"formula": "Al2WO6", "space_group": "P4_2/mnm", "property": "core-level shift in X-ray photoemission", "of": {"line": "O 1s", "reference": "IrO₂, in space group 136"}, "method": {"name": "r²SCAN without spin–orbit coupling, with a core electron taken out of one atom in a supercell of 72 atoms, and the valence electrons relaxed (ΔSCF). Our own script subtracts the reference crystal's result", "program": "VASP 6.6.1, with our DFT code and pydefect 0.10.1 for a charged supercell's images", "known_error": "In our tests on 16 lines of oxides with a gap, 11 shifts were 0.4 to 1.5 eV above the measured ones, by 1.1 on average, and the others, which were Ti's and those of the narrow-gap Bi₂O₂Se, were up to 0.8 below them."}, "notes": ["The hole leaves the supercell charged. The screening part includes a correction of +0.52 eV for its periodic images, with the electrons' permittivity of 4.3 to 4.8 that our DFT code gives in r²SCAN.", "Counted from the valence band's top, as the known error's measurements of such crystals are too, a shift tells as much of that top as of the atom's charge. Counted from the Fermi level, as most spectra are, the line would lie higher by up to that top's real distance from the conduction band. The top is r²SCAN's, whose error differs between kinds of state, so a small shift between two crystals with unlike tops may be the functional's.", "The sites of O are numbered as the structure lists them, and a value without a site is the mean over its atoms.", "A positive shift is a higher binding energy than the reference's. The initial-state part is from the level's depth in the ground state, and the screening part is positive where the hole is screened less well than in the reference. Satellites, vibrations and surfaces are left out.", "The level's depth is from the crystal's own cell, and the screening part from two runs of the supercell with the same settings, with the hole and without. There the hole's atom is a species of its own, and the others may have softer PAW files.", "The reference was calculated at its measured structure.", "The remaining notes are on the crystal's structure and ground state.", "The gap in r²SCAN is typically 20 to 30% too narrow, by our tests."], "values": {"binding_energy_from_the_valence_band_top_eV": 528.9, "binding_energy_shift_eV": -1.1, "initial_state_part_eV": -2.89, "screening_part_eV": 1.79, "binding_energy_from_the_valence_band_top_by_site_eV": {"O1": 528.79, "O2": 528.96}, "binding_energy_shift_by_site_eV": {"O1": -1.21, "O2": -1.04}, "initial_state_part_by_site_eV": {"O1": -3.1, "O2": -2.79}, "screening_part_by_site_eV": {"O1": 1.9, "O2": 1.74}, "counted_from": "the valence band's top", "reference_counted_from": "the Fermi level"}, "structure": {"cell": {"a": 4.486, "c": 8.604}, "sites": [["Al", "4e", 0, 0, 0.3359], ["W", "2a", 0, 0, 0], ["O", "4f", 0.3048, 0.3048, 0], ["O", "8j", 0.3017, 0.3017, 0.3338]], "relaxed_in": "r²SCAN", "starting_structure": "a calculated one from the Alexandria database"}, "ground_state": {"method": "r²SCAN", "program": "our DFT code", "energy_above_hull_meV_per_atom": 13, "magnetic_order": "none"}, "run_times": {"this_property": ["Our DFT code, r²SCAN DFPT permittivity and Born charges with their ground state (18 atoms, 100 k-points, further k-points of its own for the field's response): 19 s on 16 vCPUs (AMD EPYC).", "pydefect, image-charge correction: 1 s on 4 vCPUs (AMD EPYC).", "Its runs, timed or not, include those on its reference."]}}